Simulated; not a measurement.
{"formula": "Ba3Mg2Bi4", "space_group": "C2/m", "property": "orbital make-up of the electronic states", "method": {"name": "r²SCAN+rVV10, with Löwdin's projections of the states", "program": "our DFT code", "known_error": "In our tests on 61 crystals, our DFT code and VASP agreed within 0.05 eV on a centre and 1 point on a share nine times in ten, but another choice of orbitals often changes a share by 10 to 60% of itself, and typically moves a centre by 0.1 eV, or by 0.3 for an early metal's d and 0.7 for a metal's p."}, "notes": ["Our DFT code projects the states on free atoms' orbitals, made orthogonal by Löwdin's method, and our own script averages over energy, so counts and shares are approximate.", "A shell's centre is the mean energy of the middle 80% of its filled states, over all its element's atoms, and its marks are the means around their 10% and 90% points. Its count includes its share of the bonds, so a formally empty shell has one too.", "Energies are from the Fermi level, and states are counted down to −17 eV. A shell may have gaps between its marks, so its centre is a mean and needn't be a level. Weight in a distant band can pull a mark far out, and the centre too.", "Densities of states are of both spins, and are converged to about 5%, except beside narrow peaks and in dips. Those at the Fermi level are averaged over about 0.1 eV, so beside a steep edge they take in its tail.", "The rest of the states lies in shells that aren't named, such as most elements' outer s, or in no orbital, as between the atoms. Most metals' empty p shells aren't projected on, so their neighbours' counts and shares take in part of that weight.", "The empty d shell of Ba is projected on for the shares, and not for the counts.", "The d shell of Ba is wide enough to take in part of the neighbours' states, so its weight at the Fermi level can be too high.", "These states are calculated without spin–orbit coupling, which would split Ba 5p and Bi 6p."], "values": {"filled_shells": {"Ba 5p": {"electrons_per_atom": 6.0, "centre_eV": -13.8, "lower_mark_eV": -14.0, "upper_mark_eV": -13.5}, "Bi 6s": {"electrons_per_atom": 1.8, "centre_eV": -10.26, "lower_mark_eV": -11.4, "upper_mark_eV": -9.0}, "Bi 6p": {"electrons_per_atom": 4.6, "centre_eV": -1.71, "lower_mark_eV": -3.3, "upper_mark_eV": -0.6}}, "states_at_the_fermi_level_per_eV_per_atom": 0.13, "mean_states_per_eV_per_atom_in_ranges_from_the_fermi_level": {"−1.5 to 0 eV": 0.72, "−0.3 to 0 eV": 0.17, "0 to 0.3 eV": 0.11, "0 to 1.5 eV": 0.17}, "shares_at_the_fermi_level_percent": {"Bi 6p": 63, "Ba 5d": 28, "Bi 6s": 3, "the rest": 6}, "states_at_the_fermi_level_per_eV_per_atom_of_its_element": {"Ba 5d": 0.11, "Bi 6s": 0.008, "Bi 6p": 0.19}}, "structure": {"cell": {"a": 18.248, "b": 4.928, "c": 7.963, "beta": 111.98}, "sites": [["Ba", "2a", 0, 0, 0], ["Ba", "4i", 0.1395, 0, 0.5772], ["Mg", "4i", 0.323, 0, 0.0231], ["Bi", "4i", 0.2077, 0, 0.2002], ["Bi", "4i", 0.4918, 0, 0.3048]], "relaxed_in": "r²SCAN+rVV10", "starting_structure": "a calculated one, made by putting other elements into a structure from the Materials Project or the Crystallography Open Database and relaxing it with the learned potential PET-OMat"}, "ground_state": {"method": "r²SCAN+rVV10", "program": "our DFT code", "energy_above_hull_meV_per_atom": 5, "magnetic_order": "none"}, "notes_on_the_results": {"notes": ["Within 1.5 eV of the Fermi level the density of states, per eV and atom and averaged over about 0.1 eV, is highest (1.31) at the lower end of that range. Within 1.5 eV of the Fermi level it is lowest (0.086) at +0.35 eV."]}, "run_times": {"this_property": ["Our DFT code, r²SCAN+rVV10 single point with density of states, 2 runs (9 atoms, 320 k-points, 1,764-point k-mesh for the density of states): 70 s to 1.8 min each on 16 vCPUs (AMD EPYC).", "Of these, the runs added for the analysis of the shells (methods run: r²SCAN+rVV10) used 19 vCPU-minutes.", "Of these, the runs added for the analysis of the Fermi level (methods run: r²SCAN+rVV10) used 28 vCPU-minutes.", "A calculation may also rest on runs that weren't added for it."]}}